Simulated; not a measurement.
{"formula": "CaYRh6B4", "space_group": "Pmmm", "property": "magnetic ground state among collinear orders", "method": {"name": "r²SCAN", "program": "dft", "known_error": "On metals with no moment on V to Ni or in an f shell in our tests, it told rightly whether a magnet has a net moment or is an antiferromagnet in 4 of 7, gave moments to 7 of 18 that have no magnetic order, and made weak magnets' moments several times too large. Its competing phases and elements may have used any of our builds. Put on one zero, their energies agreed within 0.13 meV per atom in nine of ten, but about one magnetic run in fifty ended in another state."}, "notes": ["The moments are spins alone, and a site's is that within a sphere whose radius is about 0.4 of its atom's shortest bond.", "The polarisation is averaged over about 0.1 eV."], "caution": "Some of these results are doubtful; see the notes after them.", "values": {"magnetic_order": "ferromagnetic", "kind_of_order_is_decided_in_this_method": false, "net_moment_μB_per_formula_unit": 0.21, "magnetisation_T": 0.015, "site_moments_μB": {"Y": 0.12}, "spin_polarisation_at_fermi_level_percent": 7, "list_of_orders": [{"order": "parallel spins", "energy_meV_per_magnetic_atom": 0}, {"order": "no moments", "energy_meV_per_magnetic_atom": 16.8}]}, "structure": {"cell": {"a": 2.941, "b": 5.541, "c": 9.598}, "sites": [["Ca", "1a", 0, 0, 0], ["Y", "1g", 0, 0.5, 0.5], ["Rh", "1d", 0.5, 0, 0.5], ["Rh", "1f", 0.5, 0.5, 0], ["Rh", "4v", 0.5, 0.2522, 0.2529], ["B", "2q", 0, 0, 0.3322], ["B", "2r", 0, 0.5, 0.1655]], "relaxed_in": "r²SCAN", "starting_structure": "a calculated one, made by putting other elements into a structure from the Materials Project or the Crystallography Open Database and relaxing it with the learned potential PET-OMat"}, "ground_state": {"method": "r²SCAN", "program": "dft", "energy_above_hull_meV_per_atom": 16}, "notes_on_the_results": {"notes": ["By their coarse meshes of k-points, the list's energies can be several meV off.", "The magnetic order is undecided, since no order with opposed spins was tried. The values are for parallel spins. DFT often gives a metal weak moments that the real one lacks, so this one's may not be real.", "This is the lowest state found from two collinear starts. The list's distances and energies, per Y, are from rougher runs with fewer k-points, on the structure relaxed from parallel spins. With the two compared states relaxed and with the full k-points, the best other state lies 13.3 meV per Y higher."]}}